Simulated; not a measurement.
{"formula": "RbTlGeOS2", "space_group": "C2/m", "property": "effective masses", "method": {"name": "r²SCAN+rVV10 without spin–orbit coupling or phonons, as the bare bands' conductivity masses, averaged over each edge's carriers at 300 K", "program": "The DFT code and BoltzTraP2 26.3.1", "known_error": "Without spin–orbit coupling, masses in compounds of Tl, Pb, Bi, Po or At can be far off, and in our tests on two lead chalcogenides were about four times the measured ones or more."}, "notes": ["A carrier's mass is the harmonic mean over directions.", "The distance to the next band is the least at one k-point, among the states within 0.1 eV of the edge.", "Spin–orbit coupling on its heavy atoms can change the masses markedly.", "Coordinates of k are in the reciprocal axes of the conventional cell.", "The remaining notes are on the crystal's structure and ground state.", "The gap in r²SCAN+rVV10 is typically 20 to 30% too narrow, by our tests.", "With spin–orbit coupling a gap in r²SCAN+rVV10 is usually too narrow, so it needn't be nearer the real one than the gap without."], "structure": {"cell": {"a": 12.781, "b": 6.507, "c": 9.568, "beta": 129.32}, "sites": [["Rb", "4i", 0.2334, 0, 0.1327], ["Tl", "4i", 0.0949, 0, 0.3744], ["Ge", "4i", 0.3977, 0, 0.8245], ["O", "4g", 0, 0.3042, 0], ["S", "4i", 0.1956, 0, 0.7417], ["S", "4i", 0.4152, 0, 0.6154]], "relaxed_in": "r²SCAN+rVV10", "starting_structure": "a calculated one from the Open Quantum Materials Database"}, "values": {"electron_mass_mₑ": 1.0, "electron_masses_by_direction_mₑ": {"at 9° from a": 0.56, "at 9° from the normal to the ab plane": 1.4, "along b": 2.1}, "electron_density_of_states_mass_mₑ": 2.0, "effective_density_of_conduction_states_at_300_K_per_cm3": 7.1e+19, "conduction_bottom_at": "near k = (0.01, 0.65, −0.01)", "distance_to_the_next_conduction_band_eV": 0.48, "hole_mass_mₑ": 0.92, "hole_masses_by_direction_mₑ": {"along b": 0.35, "at 11° from the normal to the bc plane": 3.3, "at 11° from c": 8.0}, "hole_density_of_states_mass_mₑ": 2.9, "effective_density_of_valence_states_at_300_K_per_cm3": 1.2e+20, "valence_top_at": "zone-boundary point k = (0.5, 0.5, 0)", "distance_to_the_next_valence_band_eV": 0.01}, "ground_state": {"method": "r²SCAN+rVV10", "program": "dft", "energy_above_hull_meV_per_atom": 26, "magnetic_order": "none"}, "notes_on_the_results": {"notes": ["The remaining notes are on the crystal's structure and ground state.", "The crystal's relaxation began in space group P-1 with 12 atoms in the primitive cell, and ended within 0.03 Å of the higher symmetry of space group C2/m."]}, "run_times": {"this_property": ["r²SCAN+rVV10 single point with band energies, 5 runs (12 atoms, 40 k-points): from 9 s (bands at 106 k-points) to 21 s (bands at 281 k-points) on 16 vCPUs (Intel Xeon), summing to 66 s.", "r²SCAN+rVV10 single point with band energies (12 atoms, 40 k-points, bands at 1 k-point): 14 s on 4 vCPUs (Intel Xeon).", "BoltzTraP2, band interpolation and Boltzmann transport (12 atoms, 4 bands, 619 irreducible k-points): 6 s on 4 vCPUs (AMD EPYC).", "Together these used 19 vCPU-minutes."]}}